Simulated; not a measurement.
{"formula": "RbCuUSe3", "space_group": "Cmcm", "property": "band gap", "method": {"name": "HSE06, without phonons or spin–orbit coupling", "program": "dft", "known_error": "We have no test on such magnets, and in our tests on four magnetic dioxides of actinides HSE06 missed the measured gap by 0.3 eV on average."}, "notes": ["The least direct gap is taken within one spin.", "HSE06's band edges were sought on its k-mesh, at points where the ground state's bands lie at or near their edges, and where its own levels pointed to a narrower gap. So a place that symmetry doesn't fix is usually taken from those bands, and is only rough.", "Spin–orbit coupling, which is left out, splits a partly filled f shell, and may change this gap markedly.", "Coordinates of k are in the reciprocal axes of the conventional cell.", "The remaining notes are on the crystal's structure and ground state.", "A partly filled 5f shell has several states in r²SCAN, and a calculation can end in one that is up to 0.1 eV per atom above the lowest, with another gap and another ranking of the magnetic orders.", "The ground state's moments on uranium are the spins alone, without the orbital moments that spin–orbit coupling brings. The real moments on uranium, and their order, may be quite different, or they may vanish.", "r²SCAN puts the filled 5f levels of uranium too high and the empty ones too low, so the real gap may be much wider than r²SCAN's.", "r²SCAN+rVV10 can choose the wrong magnetic order, or give one to a crystal that really has none."], "caution": "The crystal's structure or ground state is in some doubt; see the notes after the results.", "structure": {"cell": {"a": 4.103, "b": 14.897, "c": 10.718}, "sites": [["Rb", "4c", 0, 0.2572, 0.25], ["Cu", "4c", 0, 0.5353, 0.25], ["U", "4a", 0, 0, 0], ["Se", "4c", 0, 0.9402, 0.25], ["Se", "8f", 0, 0.3745, 0.5621]], "relaxed_in": "r²SCAN+rVV10", "starting_structure": "a calculated one from the Open Quantum Materials Database"}, "values": {"band_gap_eV": 2.09, "gap_type": "indirect", "valence_top_at": "Γ", "conduction_bottom_at": "near k = (0.41, 0, 0)", "least_direct_gap_eV": 2.22, "least_direct_gap_at": "zone-boundary point k = (0.5, 0.5, 0)", "band_gap_with_spin_orbit_eV": null}, "ground_state": {"method": "r²SCAN+rVV10", "program": "dft", "energy_above_hull_meV_per_atom": 0, "band_gap_eV": 0.42, "band_gap_with_spin_orbit_eV": 0.31, "magnetic_order": "ferromagnetic", "kind_of_order_is_decided_in_this_method": false}, "notes_on_the_results": {"notes": ["Both edges belong to the majority spin.", "HSE06 with spin–orbit coupling isn't set up here for magnets. The change that the coupling makes in r²SCAN+rVV10 would leave a gap of 1.97 eV, but what it does to this partly filled shell there needn't hold in HSE06.", "The remaining notes are on the crystal's structure and ground state.", "The magnetic order is undecided, since the lowest states are too close to rank with confidence.", "A run with spin–orbit coupling can settle in several states, so it was started both afresh and from the saved density of a run without the coupling. The start from the density gives the values with the coupling, since it ended 15 meV per uranium atom below the fresh start, which had no gap, or one under 0.05 eV. The run without the coupling on the same k-mesh was started from the saved density too, since a fresh one doesn't reliably find the ground state. These starts can't rule out a still lower state. Each run that read the density was on the DFT code, and its time includes a repeat of the run that saved it."]}, "run_times": {"this_property": ["HSE06 single point with band energies, 2 runs (12 atoms, 24 k-points, bands at 5 k-points, spin-polarised): 12 to 19 min each on 16 vCPUs.", "PBEsol+U single point, with its SCF unconverged (12 atoms, 10 k-points, spin-polarised): 74 s on 4 vCPUs (Intel Xeon).", "PBEsol+U single point, 2 runs (12 atoms, 10 k-points, spin-polarised): 18 s to 4.9 min each on 4 vCPUs (Intel Xeon).", "PBEsol+U search for the lowest filling of the orbitals (12 atoms, 10 k-points, spin-polarised, light settings): 8.1 min on 4 vCPUs (Intel Xeon).", "Together these used 9.1 vCPU-hours."]}}